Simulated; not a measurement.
{"formula": "Ca5Zn2Bi", "space_group": "I4/mcm", "property": "orbital make-up of the electronic states", "method": {"name": "r²SCAN, with Löwdin's projections of the states", "program": "our DFT code", "known_error": "In our tests on 61 crystals, our DFT code and VASP agreed within 0.05 eV on a centre and 1 point on a share nine times in ten, but another choice of orbitals often changes a share by 10 to 60% of itself, and typically moves a centre by 0.1 eV, or by 0.3 for an early metal's d and 0.7 for a metal's p."}, "notes": ["Our DFT code projects the states on free atoms' orbitals, made orthogonal by Löwdin's method, and our own script averages over energy, so counts and shares are approximate.", "A shell's centre is the mean energy of the middle 80% of its filled states, over all its element's atoms, and its marks are the means around their 10% and 90% points. Its count includes its share of the bonds, so a formally empty shell has one too.", "In our tests against measurement (in arXiv:1505.05245 and arXiv:2007.11150), r²SCAN put the d states of Zn and Cd 1.6 to 3.2 eV too high.", "Energies are from the Fermi level, and states are counted down to −17 eV. A shell may have gaps between its marks, so its centre is a mean and needn't be a level. Weight in a distant band can pull a mark far out, and the centre too.", "Densities of states are of both spins, and are converged to about 5%, except beside narrow peaks and in dips. Those at the Fermi level are averaged over about 0.1 eV, so beside a steep edge they take in its tail.", "The rest of the states lies in shells that aren't named, such as most elements' outer s, or in no orbital, as between the atoms. Most metals' empty p shells aren't projected on, so their neighbours' counts and shares take in part of that weight.", "The empty d shell of Ca is projected on for the shares, and not for the counts.", "The d shell of Ca is wide enough to take in part of the neighbours' states, so its weight at the Fermi level can be too high.", "These states are calculated without spin–orbit coupling, which would split Bi 6p."], "caution": "The crystal's structure or ground state is in some doubt; see the notes after the results.", "values": {"filled_shells": {"Zn 3d": {"electrons_per_atom": 10.0, "centre_eV": -7.23, "lower_mark_eV": -7.5, "upper_mark_eV": -7.0}, "Bi 6s": {"electrons_per_atom": 1.9, "centre_eV": -11.07, "lower_mark_eV": -11.1, "upper_mark_eV": -9.2}, "Bi 6p": {"electrons_per_atom": 4.9, "centre_eV": -2.59, "lower_mark_eV": -3.4, "upper_mark_eV": -1.1}}, "states_at_the_fermi_level_per_eV_per_atom": 0.69, "mean_states_per_eV_per_atom_in_ranges_from_the_fermi_level": {"−1.5 to 0 eV": 0.52, "−0.3 to 0 eV": 0.63, "0 to 0.3 eV": 0.78, "0 to 1.5 eV": 0.83}, "shares_at_the_fermi_level_percent": {"Ca 3d": 60, "Bi 6p": 3, "the rest": 37}, "states_at_the_fermi_level_per_eV_per_atom_of_its_element": {"Ca 3d": 0.66, "Zn 3d": 0.007, "Bi 6s": 0.01, "Bi 6p": 0.17}}, "structure": {"cell": {"a": 8.007, "c": 15.05}, "sites": [["Ca", "4c", 0, 0, 0], ["Ca", "16l", 0.1711, 0.6711, 0.1409], ["Zn", "8h", 0.3868, 0.8868, 0], ["Bi", "4a", 0, 0, 0.25]], "relaxed_in": "r²SCAN", "starting_structure": "a calculated one from the Alexandria database"}, "ground_state": {"method": "r²SCAN", "program": "our DFT code", "energy_above_hull_meV_per_atom": 17, "magnetic_order": "ferromagnetic", "kind_of_order_is_decided_in_this_method": false}, "notes_on_the_results": {"notes": ["Within 1.5 eV of the Fermi level the density of states, per eV and atom and averaged over about 0.1 eV, is highest (1.45) at the upper end of that range. Within 1.5 eV of the Fermi level it is lowest (0.32) at −1.40 eV.", "The remaining notes are on the crystal's structure and ground state.", "The magnetic order is undecided, since the lowest states are too close to rank with confidence. DFT often gives a metal weak moments that the real one lacks, so this one's may not be real."]}, "run_times": {"this_property": ["Our DFT code, r²SCAN single point with density of states, 4 runs (16 atoms, 5×5×5 k-mesh, 10×10×10 k-mesh for the density of states, spin-polarised): 90 s to 2.8 min each on 16 vCPUs (AMD EPYC), summing to 8.6 min.", "Of these, the runs added for the analysis of the shells (methods run: r²SCAN) used 68 vCPU-minutes.", "Of these, the runs added for the analysis of the Fermi level (methods run: r²SCAN) used 69 vCPU-minutes.", "A calculation may also rest on runs that weren't added for it."]}}